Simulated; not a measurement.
{"formula": "CoInTaS3", "space_group": "P2_1/m", "property": "relaxed structure and formation energy", "method": {"name": "r²SCAN", "program": "dft", "known_error": "On magnetic metals in our tests, it missed measured formation enthalpies by 0.08 eV per atom and volumes by 2% on average. Its competing phases and elements may have used any of our builds. Put on one zero, their energies agreed within 0.13 meV per atom in nine of ten, but about one magnetic run in fifty ended in another state."}, "notes": ["A learned potential took the relaxation's first steps, and DFT finished it. No distortion of lower symmetry was looked for, except any that an order of spins or orbitals brings, so the crystal may be unstable against one.", "The values with spin–orbit coupling rest on a further run, with no atom moved and the spins started along c. All the others leave it out.", "The hull is built from a list of measured and predicted phases of these elements, in the same method. Most of those were relaxed by a learned potential and then loosely by DFT, which in a few left the potential's cell as it was.", "In our tests the cohesive energies of 22 transition metals missed by 0.4 eV per atom on average, and a compound carries its elements' errors in proportion.", "The states at the Fermi level are averaged over about 0.1 eV.", "A label such as S1 counts that element's sites, in the structure's order.", "Our list of phases has no other structure of this formula, so none was compared.", "Without a U, r²SCAN can turn an insulating sulfide or selenide with moments into a metal, as r²SCAN did GaV₄S₈ in our tests, though most such metals had no gap in HSE06 either.", "r²SCAN can give a metal moments that are too large, or that the real one lacks, and can choose the wrong order.", "r²SCAN puts the magnetic metals Cr, Fe and Co too low in energy beside many of their compounds, so this crystal's energy above the hull may be too high."], "caution": "Some of these results are doubtful; see the notes after them.", "values": {"formation_energy_eV_per_atom": -0.778, "energy_above_hull_meV_per_atom": 104, "cohesive_energy_eV_per_atom": 4.77, "band_gap_eV": 0.0, "states_at_fermi_level_per_eV_per_atom": 0.2, "unenhanced_sommerfeld_coefficient_mJ_per_K2_per_mol_of_atoms": 0.47, "density_g_per_cm3": 6.15, "volume_Å3_per_atom": 20.28, "magnetic_order": "ferromagnetic", "kind_of_order_is_decided_in_this_method": false, "net_moment_μB_per_formula_unit": 1.21, "formation_energy_with_spin_orbit_eV_per_atom": -0.772, "band_gap_with_spin_orbit_eV": 0.0, "states_at_fermi_level_with_spin_orbit_per_eV_per_atom": 0.2, "dimensions_of_bonding": 3, "is_polar": false, "nearest_neighbours_Å": {"Co–S": 2.25, "Ta–S": 2.39, "In–S": 2.96}, "neighbours": {"Co": "4 S (1 at 2.25, 2 at 2.26 and 1 at 2.32 Å), 2 Co at 2.58 Å and 2 Ta at 2.68 Å [CoS₄ tetrahedron, angles 100 to 115°]", "In": "7 S at 2.96 to 3.52 Å and 2 In at 3.45 Å [1 more S at 4.14 Å]", "Ta": "6 S at 2.39 to 2.60 Å, 2 Co at 2.68 Å and 2 Ta at 3.45 Å [TaS₆ octahedron, angles 78 to 104°]", "S1": "1 Co at 2.25 Å, 2 Ta at 2.44 Å and 2 In at 3.30 Å", "S2": "3 Ta (2 at 2.57 and 1 at 2.60 Å) and 2 In at 2.96 Å", "S3": "3 Co (2 at 2.26 and 1 at 2.32 Å), 1 Ta at 2.39 Å and 3 In (1 at 3.14 and 2 at 3.52 Å)"}, "shortest_distances_of_other_pairs_Å": {"In–Ta": 3.77}, "lowest_mixture_of_other_formulas": [{"formula": "CoTa3S6", "space_group": "P6_322", "share_of_atoms": 0.556, "formation_energy_eV_per_atom": -1.163, "structure_is_from": "the Materials Project"}, {"formula": "InS", "space_group": "P6_3/mmc", "share_of_atoms": 0.333, "formation_energy_eV_per_atom": -0.707, "structure_is_by_analogy": true}, {"formula": "Co", "share_of_atoms": 0.111}], "energy_above_that_mixture_meV_per_atom": 104}, "structure": {"cell": {"a": 7.926, "b": 3.448, "c": 9.951, "beta": 116.52}, "sites": [["Co", "2e", 0.0793, 0.25, 0.1065], ["In", "2e", 0.322, 0.25, 0.7952], ["Ta", "2e", 0.712, 0.25, 0.6767], ["S", "2e", 0.0742, 0.25, 0.3306], ["S", "2e", 0.552, 0.25, 0.3849], ["S", "2e", 0.764, 0.25, 0.9326]], "relaxed_in": "r²SCAN", "before_relaxation": {"source": "a calculated one from the Alexandria database", "space_group": "P2_1/m", "cell": {"a": 8.477, "b": 3.447, "c": 9.122, "beta": 114.16}, "sites": [["Co", "2e", 0.0842, 0.25, 0.1129], ["In", "2e", 0.2379, 0.25, 0.7555], ["Ta", "2e", 0.6999, 0.25, 0.6692], ["S", "2e", 0.1122, 0.25, 0.3687], ["S", "2e", 0.532, 0.25, 0.3593], ["S", "2e", 0.7931, 0.25, 0.9572]]}}, "notes_on_the_results": {"notes": ["The crystal's relaxation moved far from the starting structure.", "Through its 4 S, Co shares edges with 2 Co, 3 In and 2 Ta, and corners with 2 Co (Co–S–Co 100°), 5 In and 1 Ta. Through its 7 S, In shares faces with 2 In and 1 Ta, edges with 3 Co, 2 In and 1 Ta, and corners with 5 Co and 8 Ta. Through its 6 S, Ta shares a face with 1 In, edges with 2 Co, 1 In and 4 Ta, and corners with 1 Co and 8 In.", "The formation energy is relative to ferromagnetic fcc Co (lower in r²SCAN than its usual form), tetragonal In, bcc Ta and orthorhombic S₈.", "The InS in the mixture lies 5 meV per atom below a measured form, which is in space group Pnnm (COD 1540925).", "The magnetic order is undecided, since the lowest states are too close to rank with confidence.", "It has no gap, as the valence and conduction bands overlap, by at least 0.64 eV.", "With spin–orbit coupling it has no gap, as the valence and conduction bands, of both spins together, overlap by at least 0.48 eV. Without it there is none, as they overlap by at least 0.52 eV. The two overlaps come from different k-points, so a change in them needn't all be the coupling's."]}, "run_times": {"relaxation_and_ground_state": ["The learned potential PET-OMat, first guess at the structure, which DFT may not use (12 atoms): 14 s on 4 vCPUs (AMD EPYC).", "r²SCAN single point, 2 runs (12 atoms): 16 s (40 k-points, spin-polarised) and 20 s (192 k-points, light settings) on 4 vCPUs (AMD EPYC).", "r²SCAN single point, 26 runs (spin-polarised, light settings): from 9 s (12 atoms, 192 k-points) to 74 s (48 atoms, 60 k-points) on 16 vCPUs (AMD EPYC), summing to 9.3 min.", "r²SCAN relaxation, 9 runs (spin-polarised): from 21 s (24 atoms, 84 k-points, 2 steps) to 4.7 min (48 atoms, 48 k-points, 10 steps) on 16 vCPUs (AMD EPYC), summing to 13 min.", "r²SCAN single point, 3 runs (12 atoms, spin-polarised, light settings): from 24 s (180 k-points) to 32 s (168 k-points) on 16 vCPUs (AMD EPYC), summing to 84 s.", "r²SCAN single point with band energies, 3 runs (12 atoms, 400 k-points, spin-polarised): from 29 s (bands at 55 k-points) to 39 s (bands at 270 k-points) on 16 vCPUs (AMD EPYC), summing to 97 s.", "r²SCAN single point with density of states (12 atoms, 72 k-points, 576-point k-mesh for the density of states, spin-polarised): 24 s on 16 vCPUs (AMD EPYC).", "r²SCAN+SOC single point with density of states (12 atoms, 72 k-points, 576-point k-mesh for the density of states): 62 s on 16 vCPUs (AMD EPYC).", "r²SCAN+SOC single point with band energies (12 atoms, 72 k-points, bands at 22 k-points): 23 s on 16 vCPUs (AMD EPYC).", "Together these used 7.2 vCPU-hours."]}}